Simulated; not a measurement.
{"formula": "AgCuSb2Se4", "space_group": "C2", "property": "phonon spectrum", "method": {"name": "harmonic phonons by finite displacements in r²SCAN+rVV10", "program": "The DFT code for the forces and phonopy 4.13 for the dynamical matrices, with our own scripts for the force constants, their interpolation and the sums", "known_error": "In our tests on crystals that r²SCAN makes metals without moments, the entropy at 298 K was typically 2% from the measured one and at worst 13% too low (13 crystals), the highest optical frequency at Γ, without any longitudinal shift, typically 4% and at worst 14% (14), and the zone's boundary wasn't tested. Those tests had phonopy's usual interpolation, and not this one, which hasn't been tested against measurement. It's least sure for the softest sound waves, which it can make too stiff or too soft, and so for the displacements, above all in layers, chains or molecules."}, "notes": ["The force constants are from frozen waves at 6 distinct wavevectors, on a superlattice that is at least 9 Å across. One further wave was calculated apart, and the interpolation doesn't use it.", "The electrons are smeared by 0.15 eV, which weakens any anomaly that comes from the Fermi surface.", "On a superlattice under 10 Å across the displacements may be off by 5% or more, since it has few of the long waves on which they rest.", "The sums over the modes are given whether or not the crystal survives to each temperature, and leave out anharmonicity, thermal expansion and the electrons' part.", "The k-points can move a metal's low modes far: in our tests a denser mesh raised one by half in one metal, and made a large imaginary one real in another.", "An instability that the Fermi surface causes between the calculated wavevectors could be missed, as could a weak one to a uniform strain.", "The Debye temperature is that of a Debye spectrum with the same mean frequency, and can lie far from the usual one, which rests on the sound waves.", "Wavevectors q are in the reciprocal axes of the conventional cell.", "The values leave out spin–orbit coupling.", "The remaining notes are on the crystal's structure and ground state.", "r²SCAN+rVV10 puts Cu's and Ag's filled d levels too high, so such a compound's gap is typically 0.6 to 1.1 eV too narrow, and can close."], "caution": "Some of these results are doubtful; see the notes after them.", "values": {"has_imaginary_modes": false, "highest_frequency_cm-1": 203, "optical_frequencies_at_gamma_cm-1": [44, 50, 59, 64, 72, 73, 84, 91, 104, 115, 129, 136, 150, 153, 155, 166, 178, 180, 186, 188, 191], "frequencies_at_zone_boundary_cm-1": {"q = (1, 0, 0)": [28, 33, 43, 48, 52, 62, 65, 73, 79, 82, 84, 104, 116, 126, 138, 140, 146, 170, 172, 177, 183, 185, 192, 201], "q = (0, 0, 1/2)": [29, 32, 44, 46, 50, 60, 70, 71, 75, 92, 98, 103, 125, 128, 132, 151, 153, 169, 173, 178, 178, 187, 187, 190], "q = (1/2, 1/2, 1/2)": [30, 37, 41, 48, 49, 52, 60, 68, 78, 80, 102, 107, 113, 127, 133, 138, 150, 164, 170, 172, 177, 180, 195, 203], "q = (1/2, 1/2, 0)": [31, 39, 42, 45, 51, 58, 63, 64, 80, 87, 94, 101, 106, 124, 143, 147, 153, 156, 169, 174, 176, 181, 195, 197], "q = (1, 0, 1/2)": [35, 41, 42, 45, 53, 58, 66, 69, 82, 85, 102, 108, 109, 117, 140, 141, 164, 169, 177, 178, 179, 183, 192, 196]}, "dispersion_cm-1": {"(ζ, 0, 0)": {"ζ = 0": [0, 0, 0, 44, 50, 59, 64, 72, 73, 84, 91, 105, 115, 129, 136, 150, 153, 155, 166, 178, 180, 186, 188, 191], "ζ = 1/4*": [10, 13, 23, 45, 50, 58, 63, 69, 75, 82, 92, 106, 115, 128, 136, 149, 152, 158, 168, 178, 179, 186, 190, 192], "ζ = 1/2*": [19, 23, 42, 46, 51, 56, 63, 67, 76, 80, 93, 110, 113, 128, 136, 144, 150, 163, 172, 175, 179, 188, 190, 196], "ζ = 3/4*": [26, 30, 44, 49, 53, 62, 65, 68, 74, 81, 91, 107, 115, 126, 137, 141, 148, 168, 173, 175, 181, 187, 191, 200], "ζ = 1": [28, 33, 43, 48, 52, 62, 65, 73, 79, 82, 84, 104, 116, 126, 138, 140, 146, 170, 172, 177, 183, 185, 192, 201]}, "(0, ζ, 0)": {"ζ = 0": [0, 0, 0, 44, 50, 59, 64, 72, 73, 84, 91, 105, 115, 129, 136, 150, 153, 155, 166, 178, 180, 186, 188, 191], "ζ = 1/4*": [28, 33, 40, 42, 50, 58, 62, 71, 77, 84, 91, 104, 110, 128, 144, 150, 154, 155, 167, 174, 177, 186, 189, 190], "ζ = 1/2*": [29, 36, 43, 51, 55, 57, 57, 70, 78, 86, 92, 104, 104, 126, 144, 148, 153, 156, 166, 174, 176, 181, 195, 196], "ζ = 3/4*": [33, 39, 45, 50, 56, 56, 63, 72, 80, 82, 89, 102, 113, 135, 135, 140, 149, 168, 169, 177, 182, 185, 189, 193], "ζ = 1": [28, 33, 43, 48, 52, 62, 65, 73, 79, 82, 84, 104, 116, 126, 138, 140, 146, 170, 172, 177, 183, 185, 192, 201]}, "(0, 0, ζ)": {"ζ = 0": [0, 0, 0, 44, 50, 59, 64, 72, 73, 84, 91, 105, 115, 129, 136, 150, 153, 155, 166, 178, 180, 186, 188, 191], "ζ = 1/8*": [10, 10, 23, 45, 49, 58, 65, 68, 76, 84, 93, 106, 115, 132, 135, 149, 154, 157, 166, 177, 181, 185, 188, 192], "ζ = 1/4*": [20, 20, 41, 45, 51, 54, 63, 68, 77, 88, 96, 109, 114, 132, 137, 150, 154, 162, 167, 174, 182, 184, 189, 192], "ζ = 3/8*": [26, 28, 44, 48, 49, 59, 66, 70, 76, 90, 100, 103, 121, 129, 135, 151, 154, 167, 171, 174, 180, 184, 189, 191], "ζ = 1/2": [29, 32, 44, 46, 50, 60, 70, 71, 75, 92, 98, 103, 125, 128, 132, 151, 153, 169, 173, 178, 178, 187, 187, 190]}}, "density_of_states": {"bin_width_cm-1": 20, "percent_of_modes": [0, 8, 17, 11, 8, 9, 8, 10, 14, 13, 0]}, "mean_frequency_cm-1": 112, "mean_frequency_by_element_cm-1": {"Ag": 73, "Cu": 111, "Sb": 99, "Se": 129}, "debye_temperature_of_the_mean_frequency_K": 215, "widest_gap_cm-1": 0, "zero_point_energy_meV_per_atom": 20.8, "vibrational_free_energy_meV_per_atom": {"50 K": 19, "100 K": 12, "200 K": -17, "298 K": -58, "600 K": -226, "1000 K": -510}, "vibrational_entropy_J_per_K_mol_atoms": {"50 K": 8.5, "100 K": 19.7, "200 K": 34.8, "298 K": 44.3, "600 K": 61.5, "1000 K": 74.2}, "isochoric_heat_capacity_J_per_K_mol_atoms": {"50 K": 12.3, "100 K": 19.7, "200 K": 23.4, "298 K": 24.2, "600 K": 24.8, "1000 K": 24.9}, "isochoric_specific_heat_at_298_K_J_per_g_K": 0.265, "mean_on_site_force_constant_N_per_m": {"Ag": 47, "Cu": 55, "Sb": 90, "Se": 90}, "rms_displacement_along_one_axis_at_298_K_Å": {"Ag": 0.17, "Cu": 0.145, "Sb": 0.125, "Se": 0.123}, "rms_displacement_along_one_axis_at_0_K_Å": {"Ag": 0.054, "Cu": 0.056, "Sb": 0.044, "Se": 0.047}, "rms_displacement_by_axis_at_298_K_Å": {"Ag": {"a": 0.153, "b": 0.21, "c": 0.13}, "Cu": {"a": 0.13, "b": 0.163, "c": 0.139}, "Sb": {"a": 0.126, "b": 0.129, "c": 0.121}, "Se": {"a": 0.111, "b": 0.136, "c": 0.12}}}, "structure": {"cell": {"a": 13.141, "b": 4.528, "c": 6.884, "beta": 106.73}, "sites": [["Ag", "2a", 0, 0, 0], ["Cu", "2b", 0, 0.4859, 0.5], ["Sb", "4c", 0.2495, 0.867, 0.7446], ["Se", "4c", 0.1197, 0.7559, 0.3542], ["Se", "4c", 0.119, 0.2735, 0.8095]], "relaxed_in": "r²SCAN+rVV10", "starting_structure": "a calculated one from the Alexandria database"}, "ground_state": {"method": "r²SCAN+rVV10", "program": "dft", "energy_above_hull_meV_per_atom": 45, "magnetic_order": "none"}, "notes_on_the_results": {"notes": ["For the interpolation, each force constant is shared among its pair's periodic images, with weights that fall as the seventh power of their distance, and the shares are then adjusted to meet Born and Huang's conditions of rotational invariance and zero stress. That leaves the modes at the superlattice's own wavevectors as they were calculated.", "Calculated apart, the lowest mode is 16 cm⁻¹ at q = (1/3, 0, 0), where the interpolation gives 13.", "The zone's boundary is listed only where a wave doubles the cell. The softest mode there has 42% of its kinetic energy on Ag, 34% on Sb and 19% on Se. Ag moves furthest.", "The spectrum has no gap wider than 6 cm⁻¹.", "It's calculated as a metal, without LO–TO splitting, so if the real crystal has a gap, the top of each band of modes may be too low.", "The dispersion's lines are in the reciprocal axes of the conventional cell, and run from Γ up to the wave that doubles the primitive cell. A point with * is interpolated, which is least sure for the lowest branches, and can make a real mode imaginary, or an imaginary one real. On a superlattice under 10 Å across, a low mode with * can be off by half or more, as one was in our test of HfVGe."]}, "run_times": {"this_property": ["r²SCAN+rVV10 single point, 127 runs: from 21 s (8 atoms, 512 k-points) to 7.7 min (48 atoms, 80 k-points) on 16 vCPUs, summing to 3.7 h.", "phonopy, phonon spectrum and thermal properties from given force constants (8 atoms): 2 s on 4 vCPUs (AMD EPYC).", "phonopy, phonon spectrum and thermal properties from given force constants (8 atoms): 1 s on 1 vCPU (Intel Xeon).", "phonopy, phonon density of states from given force constants (8 atoms): 1 s on 1 vCPU (Intel Xeon).", "phonopy, phonon dispersion from given force constants (8 atoms): 1 s on 1 vCPU (Intel Xeon).", "Together these used 60 vCPU-hours."]}}